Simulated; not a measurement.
{"formula": "MnCrWO6", "space_group": "P-1", "property": "band gap", "method": {"name": "HSE06, without phonons or spin–orbit coupling, but for the values that name the coupling", "program": "dft", "known_error": "In our tests on 44 magnetic insulators of 3d metals, HSE06 missed the measured gap, mostly an edge of absorption, by 0.7 eV on average, and was usually too wide."}, "notes": ["Whether the gap is direct is judged in the zone of the magnetic cell, which is twice as large as the crystal's primitive cell and folds its bands.", "That is with the moments along c, and is only an estimate, since a magnet's band edges may be other states in the two methods.", "The remaining notes are on the crystal's structure and ground state.", "r²SCAN+U can choose the wrong magnetic order, or give one to a crystal that really has none.", "With a U, an order of the d orbitals can distort a crystal far more than it really does."], "caution": "The crystal's structure or ground state is in some doubt; see the notes after the results.", "structure": {"cell": {"a": 4.931, "b": 4.933, "c": 8.873, "alpha": 92.01, "beta": 92.41, "gamma": 118.11}, "sites": [["Mn", "1a", 0, 0, 0], ["Mn", "1b", 0, 0, 0.5], ["Cr", "2i", 0.3328, 0.666, 0.2502], ["W", "2i", 0.3358, 0.6631, 0.7497], ["O", "2i", 0.0028, 0.6643, 0.3712], ["O", "2i", 0.015, 0.6781, 0.868], ["O", "2i", 0.321, 0.9863, 0.6311], ["O", "2i", 0.3352, 0.9969, 0.1293], ["O", "2i", 0.3572, 0.3689, 0.8677], ["O", "2i", 0.3689, 0.3552, 0.368]], "relaxed_in": "r²SCAN+U (U = 1.7 eV on Mn, 1 eV on Cr and 3 eV on W)", "starting_structure": "a calculated one from the Alexandria database"}, "values": {"band_gap_eV": 2.21, "gap_type": "indirect", "least_direct_gap_eV": 2.37, "band_gap_with_spin_orbit_eV": 2.21, "sizes_of_the_largest_moments_within_atomic_spheres_μB": {"Mn": 3.45, "Cr": 2.38}}, "ground_state": {"method": "r²SCAN+U", "program": "dft", "energy_above_hull_meV_per_atom": 76, "band_gap_eV": 1.01, "band_gap_with_spin_orbit_eV": 1.0, "magnetic_order": "antiferromagnetic"}, "notes_on_the_results": {"notes": ["Spin–orbit coupling doesn't change the gap in r²SCAN+U on this structure, and so is taken not to change HSE06's.", "The remaining notes are on the crystal's structure and ground state.", "The crystal's structure is within 0.1 Å of space group C2/c.", "The crystal's relaxation began in space group P-31c with 18 atoms in the primitive cell, and didn't keep that symmetry.", "Against the structure on which the magnetic orders were first compared, the lowest one's relaxation strains the crystal by up to 4.4% and shifts atoms by up to 0.11 Å."]}, "run_times": {"this_property": ["HSE06 single point with band energies (36 atoms, 20 k-points, bands at 9 k-points, spin-polarised): 1.7 min on 16 vCPUs (AMD EPYC)."]}}